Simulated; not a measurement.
{"formula": "NbCrB4", "space_group": "Immm", "property": "optical response and colour of a metal", "method": {"name": "r²SCAN", "program": "dft", "known_error": "In our tests on 21 metals, its reflectance near 633 nm missed the measured one by 4 percentage points in the median, but by 19 to 28 in copper, TiN and AuAl₂, and in an earlier test by 38 in VN."}, "notes": ["The spectrum is that of independent particles, without local fields or spin–orbit coupling. The free electrons' damping isn't calculated, but taken as 0.1 eV. The transitions between bands are smeared by 0.1 eV, and their lifetimes, which would smooth peaks and dips, are left out.", "A reflectance is a flat surface's at normal incidence, and the colour is that of its mirror reflection in daylight. They and ε are means over polarisations. The film is free-standing and has that mean ε, and the sunlight is AM1.5G. The sphere is far smaller than the wavelength, and a value for a range is a mean over photon energy.", "These are the figures of the magnetic order that is given, and can change much with that order. The plasma energy and colour can be far off if the moments are false. Its magnetic order, with its orbitals, has less symmetry than the structure, and so adds to any difference between polarisations. Domains, or warmth, would average that part out.", "The lowest plasmon is taken as the first energy at which ε₁ rises through zero with an ε₂ under 2, or under 5 if that zero is sharp. The strongest peak of energy loss can lie far higher. Over 8 eV ε₁ often grazes zero, so the plasmon can be many eV wide, and another zero could have counted. Its energy hasn't been tested against measurement.", "The remaining notes are on the crystal's structure and ground state.", "r²SCAN puts the magnetic metals Cr, Fe and Co too low in energy beside many of their compounds, so one that has been made can seem unstable, most of all where that element is among its competing phases.", "r²SCAN can give a metal moments that are too large, or that the real one lacks, and can choose the wrong order."], "caution": "The crystal's structure or ground state is in some doubt; see the notes after the results.", "values": {"unscreened_plasma_energy_of_free_electrons_eV": 3.19, "polarisation_of_plasmon_and_onset": "along c", "lowest_plasmon_eV": 22.94, "interband_onset_eV": null, "reflectance_percent": {"450 nm": 50, "550 nm": 55, "633 nm": 61, "650 nm": 62}, "permittivity_at_633_nm": {"ε1": -6.8, "ε2": 23}, "interband_ε2": {"0.5 eV": 67, "0.75 eV": 69, "1 eV": 58, "1.25 eV": 42, "1.5 eV": 34, "2 eV": 22, "3 eV": 13, "5 eV": 9.6}, "plasmonic_quality_−ε1/ε2_at_633_nm": 0.29, "colour_CIELAB": {"L*": 79, "a*": 2, "b*": 6, "C*": 6}, "sunlight_absorbed_by_an_opaque_piece_percent": 39, "daylight_through_a_10_nm_film_percent": 24, "width_of_hyperbolic_range_eV": null, "absorption_of_a_small_sphere_in_water_um2_per_um3": {"400 to 700 nm": 16, "700 to 1350 nm": 3.8}, "mean_interband_ε2_from_800_to_2500_nm": 54}, "structure": {"cell": {"a": 3.041, "b": 5.27, "c": 6.533}, "sites": [["Nb", "2a", 0, 0, 0], ["Cr", "2c", 0.5, 0.5, 0], ["B", "8l", 0, 0.3326, 0.2474]], "relaxed_in": "r²SCAN", "starting_structure": "a calculated one from the Open Quantum Materials Database"}, "ground_state": {"method": "r²SCAN", "program": "dft", "energy_above_hull_meV_per_atom": 48, "magnetic_order": "antiferromagnetic"}, "notes_on_the_results": {"notes": ["The free electrons' plasma energy is 3.19 eV (3.0 along a, 3.0 along b and 3.5 along c). The plasmon is given for light polarised along c, where the crystal conducts best. That polarisation's ε₁ first rises through zero at 0.46 eV, but with an ε₂ of 91 that is too damped to count as a plasmon. The lowest zero that is sharp, or has little loss, is the plasmon at 22.94 eV.", "For light polarised along c, the ε₂ of the transitions between bands is already over 1 at 0.3 eV, the lowest energy that is looked at, so no onset is given. A clear window, in which it stays under 1 just above the plasmon, is looked for only where the plasmon lies under 5 eV.", "At 633 nm, by axis, ε is −7.3 + 23i along a, −3.4 + 17i along b and −9.6 + 29i along c. Depending on the polarisation, it reflects 62% along a, 56% along b and 66% along c, a contrast of 10 points.", "The absorption of a small sphere of it in water has no strong, clear peak between 0.5 and 5 eV, but rises to 46 μm² per μm³ by 5 eV. The sphere's plasmon needs ε₁ near −3.5 and a small ε₂.", "From 4.95 eV to 8 eV, the highest that is looked at, ε₁ is negative for one polarisation and positive for another, and that is the widest of several such stretches. But to count as hyperbolic it has to be larger in size than ε₂ in both, and no such range is 0.05 eV wide. Within that stretch it comes nearest at 7.01 eV, where ε is 1.7 + 8.3i along a, 1.2 + 9.1i along b and −1.9 + 8.9i along c.", "The order of its spins splits polarisations that the structure makes alike, so its contrast between polarisations and any hyperbolic range may owe something to that order, and aren't given as values.", "The remaining notes are on the crystal's structure and ground state.", "In its magnetic order, a distortion strains the crystal by up to 0.2%, which is averaged out in the structure that is given."]}, "run_times": {"this_property": ["r²SCAN single point with independent-particle optics (12 atoms, 960 k-points, 240-point k-mesh for the optics, 99 bands, k·p interpolation between the k-points, spin-polarised): 2.3 min on 16 vCPUs (Intel Xeon)."]}}